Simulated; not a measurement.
{"formula": "ZrCoNiAl", "space_group": "F-43m", "property": "plasma frequency and Fermi velocity", "method": {"name": "r²SCAN", "program": "The DFT code and BoltzTraP2 26.3.1", "known_error": "In our tests on 28 metals, its plasma frequencies missed the measured ones by 13% in the median and were mostly too high, most of all in the magnets Fe and FeSn, at 1.7 and 2.6 times the measured."}, "notes": ["BoltzTraP2 interpolated the bands from 120 irreducible k-points. The sums over the Fermi surface are at 300 K, without spin–orbit coupling. The plasma frequency is Drude's, unscreened. All electrons are taken to have one mean free path λ, which isn't calculated. Correlations that make electrons heavier are left out.", "These are the figures of the magnetic order that is given, and can change much with that order.", "The remaining notes are on the crystal's structure and ground state.", "r²SCAN puts the magnetic metals Cr, Fe and Co too low in energy beside many of their compounds, so one that has been made can seem unstable, most of all where that element is among its competing phases.", "r²SCAN can give a metal moments that are too large, or that the real one lacks, and can choose the wrong order."], "values": {"plasma_frequency_eV": 3.26, "rms_fermi_velocity_1e5_m_per_s": 5.7, "resistivity_times_mean_free_path_1e-16_ohm_m2": 27.4, "spin_polarisation_of_current_percent": 100}, "structure": {"cell": {"a": 6.103}, "sites": [["Zr", "4a", 0, 0, 0], ["Co", "4c", 0.25, 0.25, 0.25], ["Ni", "4d", 0.75, 0.75, 0.75], ["Al", "4b", 0.5, 0.5, 0.5]], "relaxed_in": "r²SCAN", "starting_structure": "a calculated one from the Open Quantum Materials Database"}, "ground_state": {"method": "r²SCAN", "program": "dft", "energy_above_hull_meV_per_atom": 1, "magnetic_order": "ferromagnetic"}, "notes_on_the_results": {"notes": ["The mean plasma frequency is 3.26 eV for the majority spin and 0.09 eV for the minority spin, which add in squares. In these sums the two spins have 0.17 and 0.00 states per eV and atom. With one relaxation time, the current's spin polarisation is 100%, in favour of the majority spin."]}, "run_times": {"this_property": ["r²SCAN single point with band energies, 3 runs (4 atoms, 16×16×16 k-mesh, spin-polarised): from 22 s (bands at 56 k-points) to 40 s (bands at 320 k-points) on 4 vCPUs (AMD EPYC), summing to 86 s.", "BoltzTraP2, band interpolation and Boltzmann transport, 2 runs (4 atoms, 5 bands): 10 s (56 irreducible k-points) and 10 s (120 irreducible k-points) on 4 vCPUs (AMD EPYC).", "Together these used 7.1 vCPU-minutes."]}}